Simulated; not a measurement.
{"formula": "VCoIr6", "space_group": "P4/mmm", "property": "magnetocrystalline anisotropy and orbital moments", "method": {"name": "r²SCAN with spin–orbit coupling, in the projected form, by second variation, summed by tetrahedra", "program": "dft", "known_error": "On 20 ferromagnetic metals in our tests, given their measured structures and orders, it had the measured easy direction for 16 and the anisotropy constant within a factor of two for 10, but another order can reverse its sign. r²SCAN has no unique form for spins that can tilt. On 60 random magnets with small cells, in the DFT code but with smearing, older PAW data and coarser k-meshes, the spin–orbit part in its multicollinear form, which we trust less, differed from the projected form's by a median of 21%, and had the other sign for 6. In the projected form, second variation came within 10% of self-consistent runs for 56 of the 58 of those that had both."}, "notes": ["With so heavy an element, second variation can be a third off a self-consistent result.", "The anisotropy is for 0 K, and includes the dipolar energy. We haven't tested the orbital moments against measurements.", "The remaining notes are on the crystal's structure and ground state.", "r²SCAN puts the magnetic metals Cr, Fe and Co too low in energy beside many of their compounds, so one that has been made can seem unstable, most of all where that element is among its competing phases.", "r²SCAN can give a metal moments that are too large, or that the real one lacks, and can choose the wrong order."], "values": {"anisotropy_constant_MJ_per_m3": -1.06, "anisotropy_energy_meV_per_magnetic_atom": -0.73, "easy_plane_at_right_angles_to": "c", "direction_is_clear_of_the_k_point_error": true, "orbital_moments_μB": {"spins along c": {"Co": 0.117}, "spins along a": {"Co": 0.084}}}, "structure": {"cell": {"a": 5.372, "c": 3.798}, "sites": [["V", "1a", 0, 0, 0], ["Co", "1c", 0.5, 0.5, 0], ["Ir", "2f", 0, 0.5, 0], ["Ir", "4k", 0.25, 0.25, 0.5]], "relaxed_in": "r²SCAN", "starting_structure": "a calculated one from the Alexandria database"}, "ground_state": {"method": "r²SCAN", "program": "dft", "energy_above_hull_meV_per_atom": 30, "magnetic_order": "antiferromagnetic"}, "notes_on_the_results": {"notes": ["In the calculated order, spins are opposed in all of the Co–Co pairs at 3.80 Å and in all at 5.37 Å. The real crystal's pattern can be another.", "Spin–orbit coupling is added to the collinear state by second variation. In r²SCAN the spin moments within atomic spheres are Co ±2.13 μB.", "The spins lie in the plane at right angles to c. Along c they cost 0.73 meV per magnetic atom more, so K = −1.06 MJ/m³, to within about 0.19 from the k-points and how they are summed.", "In meV per magnetic atom, the energy along a less that along c is made of −0.46 from spin–orbit coupling in second variation with smearing, −0.26 from removing the smearing and −0.01 from the dipolar fields between the atoms (without a sample's shape). Half the change in each element's spin–orbit energy is V −0.06, Co +0.53, Ir −1.27. That splits what two elements cause together equally between them, and would add up to the first part if second order were exact. Here the shares add up to −0.80, which is far from it, so they are at best a rough guide to which element causes the anisotropy.", "Orbital moments are means over a site's atoms, projected on orthogonalised (Löwdin) atomic orbitals, in second variation, and positive where parallel to the atom's spin.", "The dipolar part is summed over the spin density of the run without spin–orbit coupling. It leaves out each atom's field on itself, taking an atom to be all the points that lie nearest to it.", "In its projected form, r²SCAN sees the spin density only along the direction that is being tested, so a tilt of the spins away from that direction has no exchange field.", "By the DFT code's own check, second variation's spin–orbit part may be off even in sign, through terms of higher order in the coupling or too coarse a k-mesh.", "The finest k-mesh has 5,832 points. The directions' energies are summed on it by tetrahedra, which have no smearing but converge more slowly with the k-mesh. The density, the spin and orbital moments and the elements' shares have a Gaussian smearing of 0.1 eV. The PAW data and the cutoff, of 627 eV, are the defaults of the DFT code."]}, "run_times": {"this_property": ["r²SCAN single point (16 atoms, 6×6×6 k-mesh, spin-polarised): 59 s on 8 vCPUs (Intel Xeon).", "NumPy and SciPy, dipolar sum over the spin density: 14 s on 8 vCPUs (Intel Xeon).", "r²SCAN single point with force-theorem magnetic anisotropy, continued from the converged state, 2 runs (16 atoms, 6×6×6 k-mesh, spin-polarised): 8.6 min (12×12×12 k-mesh for the non-self-consistent bands) and 18 min (18×18×18 k-mesh for the non-self-consistent bands) on 8 vCPUs (Intel Xeon).", "Together these used 3.7 vCPU-hours."]}}